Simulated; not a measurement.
{"material": "amorphous ZrO₂", "defect": "Na in place of Zr", "method": "These results are calculated by density functional theory, in the hybrid HSE06 unless a key names another functional. The film is modelled by 6 periodic cells, with no surface, which were chosen from 12 for a low energy and a wide gap. First the learned potential PET-MAD-S 1.6 quenched them from the melt at about 70 K/ps, with springs to keep hot anions from pairing. r²SCAN then aged each by keeping whichever of over 100 local disturbances lowered it, and r²SCAN+rVV10 relaxed it to zero stress. Plain r²SCAN then relaxed its atoms once more. Each site is a random Zr atom of a cell. The film only relaxes about the defect, and isn't melted or annealed with it, so an impurity that was there during growth may be bonded otherwise. Our plane-wave PAW DFT code relaxed each charge at fixed volume and spin, first in r²SCAN (500 eV) from distorted starts and from the neighbouring charges' structures, and then in HSE06 (450 eV) from the best of those, at Γ. Spin–orbit coupling and zero-point motion are left out. Charged cells have Kumagai and Oba's correction, and vertical levels that of Gake et al., both in our own code, with the film's dielectric constants from perturbation theory in r²SCAN, at Γ in one to three of its cells.", "known_error": "In our tests, mostly on vacancies, H and main-group guests in oxides and nitrides, a site's thermodynamic level in HSE06 moved by 0.05 eV in VASP at the same structures (root mean square), by 0.2 in a cell four times as large, and by 0.2 with 60% more starts, which moved a mean of six sites by 0.1. Most hardly moved, and a few by 1 eV or more. Those starts moved HSE06's vertical levels by 0.4 eV, and formation energies in both HSE06 and r²SCAN by 0.2, apart from two sites in Si₃N₄. Where we compared them, HSE06's gaps of such cells lay from about 1.5 eV under measured ones (SiO₂ and AlN) to about 1 over (Nb₂O₅), so whether a level near an edge is in a real film's gap isn't settled.", "check_against_measurements": "In HSE06, eleven vertical levels in amorphous oxides were 0.9 eV from measured absorption, photoemission and detrapping energies (root mean square), which misses our bar of 0.6, though an absorption also has the attraction that these leave out. The error in a change was 1.2 eV, against 2.1 for predicting none. HSE06's thermodynamic levels in two silicate glasses failed against redox potentials in melts: under 80% of pairs were in order, and changes were worse than predicting none. A melt compensates each charge and these cells don't, and the errors follow the defect's charge, by about 1 eV for each unit.", "definitions": "A level is the Fermi level at which two relaxed charges are equal in energy, whatever barrier lies between them. A vertical level keeps the atoms of its first charge, and has no attraction between electron and hole. Each method's edges are its own highest filled and lowest empty levels of the same cell with nothing added. They can be tail states, and they and the film's own traps can lie on the miscoordinated atoms that a fast quench leaves. U is the level at which a charge gains an electron less that at which it loses one. It is given only at sites where every carrier is on or beside the defect, and the spin on the Na changes in both steps with no bond between anions made or broken, so its mean needn't be the difference of the mean levels. A carrier counts as spread if under about half of it lies in a sphere of 15 atoms' volume. So small a cell can't hold a shallow, hydrogen-like state. A state with no unpaired electron is spin-restricted. Each method has its own state of each charge, which is the lowest that it found, except that one with a spread carrier has to be 0.7 eV lower to count, and one with a carrier trapped elsewhere 0.5 eV. Charges that weren't tried can be lower, as the film itself can trap further carriers. A bond is any contact within 0.45 Å of the covalent radii's sum that no third atom bridges at over 80°. Formation energies have the Fermi level at the method's own valence edge, and exchange atoms with bcc Na and ω-Zr. They leave out what the glass itself gained, where undoing the defect shows a gain. If the Na held all the change, its formal valence would be the charge plus 4. An atom's spin or share is that in its Voronoi cell.", "charges_tried": ["−1", "−2", "−3"], "site": "2 of 6", "place_angstrom": [2.2, 3.52, 9.95], "bonds_of_the_Zr_that_was_there_in_r2scan": "O at 1.93, O at 2.10, O at 2.13, O at 2.16, O at 2.23, O at 2.32 Å", "the_host_cells_atoms_by_number_of_bonds_in_r2scan": {"O": {"2": 3, "3": 43, "4": 26}, "Zr": {"5": 1, "6": 15, "7": 16, "8": 4}}, "structure_before_relaxing_made_from_the_r2scan_host": {"lattice_angstrom": [[10.861, 0.151, -0.11], [0.15, 10.76, 0.045], [-0.113, 0.045, 11.464]], "positions_angstrom": {"O1": [0.73, 4.31, 7.29], "O2": [6.19, 6.11, 2.67], "O3": [8.78, 1.59, 7.95], "O4": [4.35, 8.71, 2.46], "O5": [4.2, 3.57, 3.59], "O6": [9.13, 3.8, 9.23], "O7": [7.6, 9.47, 9.8], "O8": [1.07, 7.69, 3.89], "O9": [5.86, 8.81, 6.15], "O10": [7.68, 1.45, 10.52], "O11": [7.83, 4.8, 4.19], "O12": [6.76, 4.52, 10.33], "O13": [4.13, 9.44, 11.27], "O14": [4.54, 1.29, 11.32], "O15": [1.92, 7.58, 10.97], "O16": [0.41, 2.26, 9.18], "O17": [2.06, 2.89, 0.31], "O18": [6.11, 3.83, 1.19], "O19": [1.89, 5.22, 5.14], "O20": [6.24, 3.5, 5.52], "O21": [0.19, 0.56, 0.43], "O22": [4.6, 7.07, 7.99], "O23": [7.41, 7.14, 4.8], "O24": [0.77, 10.2, 3.79], "O25": [3.66, 10.44, 4.67], "O26": [0.07, 10.2, 6.84], "O27": [3.08, 10.4, 7.68], "O28": [3.69, 4.33, 6.91], "O29": [3.76, 1.9, 5.94], "O30": [10.2, -0.07, 9.42], "O31": [2.92, 2.02, 8.66], "O32": [1.68, 2.32, 4.25], "O33": [6.6, 6.89, 9.81], "O34": [0.8, 1.76, 6.66], "O35": [5.22, 6.02, 5.3], "O36": [10.17, 5.62, 4.28], "O37": [10.24, 1.79, 2.98], "O38": [8.07, 9.63, 7.39], "O39": [2.84, 6.3, 2.16], "O40": [9.06, 10.29, 1.9], "O41": [8.75, 6.04, 10.92], "O42": [6.71, 9.46, 3.83], "O43": [2.85, 5.44, 9.22], "O44": [2.15, 10.86, 10.16], "O45": [7.63, 2.49, 3.04], "O46": [9.8, 7.99, 6.16], "O47": [0.65, 5.04, 10.47], "O48": [8.58, 4.92, 1.79], "O49": [0.96, 8.74, 9.03], "O50": [7.55, 6.92, 7.42], "O51": [1.6, 6.89, 7.17], "O52": [6.26, 4.65, 7.89], "O53": [5.37, 1.07, 2.92], "O54": [9.03, 4.99, 6.86], "O55": [10.57, 6.73, 1.85], "O56": [10.1, 6.87, 8.51], "O57": [10.09, 3.06, 0.39], "O58": [6.09, 0.96, 6.67], "O59": [9.24, 8.35, 3.64], "O60": [0.41, 4.04, 2.4], "O61": [6.71, 10.44, 1.16], "O62": [7.72, 7.58, 1.28], "O63": [10.16, 8.82, 0.2], "O64": [8.83, 10.87, 4.72], "O65": [4.8, 6.33, 11.43], "O66": [9.67, 2.81, 5.3], "O67": [4.3, 3.73, 10.22], "O68": [3.55, 7.81, 4.91], "O69": [1.77, 8.99, 1.58], "O70": [2.76, 0.76, 2.15], "O71": [5.67, 1.89, 8.96], "O72": [5.43, 10.08, 8.53], "Zr73": [6.92, 5.76, 0.53], "Zr74": [5.48, 7.71, 4.08], "Zr75": [2.1, 3.29, 6.04], "Zr76": [3.45, 6.35, 6.39], "Zr77": [9.7, 1.86, 10.3], "Zr78": [5.98, 2.73, 10.94], "Zr79": [10.01, 8.99, 7.95], "Zr80": [4.66, 10.47, 6.44], "Zr81": [8.51, 6.56, 3.11], "Zr82": [-0.11, 6.03, 6.3], "Zr83": [7.44, 0.43, 2.96], "Zr84": [0.94, 1.93, 1.68], "Zr85": [8.24, 5.58, 8.99], "Zr86": [4.92, 5.52, 9.45], "Zr87": [8.14, 9.26, 0.3], "Zr88": [8.09, 9.03, 5.37], "Zr89": [9.41, 3.56, 3.41], "Zr90": [4.7, 10.61, 1.38], "Zr91": [6.38, 8.25, 8.31], "Zr92": [7.22, 0.53, 8.55], "Zr93": [1.25, 6.65, 9.27], "Zr94": [5.25, 2.88, 7.09], "Zr95": [7.05, 5.39, 6.02], "Zr96": [2.51, 9.1, 3.61], "Zr97": [10.63, 8.91, 2.32], "Zr98": [10.33, 5.08, 0.46], "Zr99": [10.6, 0.93, 4.9], "Zr100": [3.9, 0.38, 9.58], "Zr101": [9.94, 3.18, 7.4], "Zr102": [0.9, 9.53, 11.03], "Zr103": [3.56, 7.54, 0.77], "Zr104": [1.12, 0.43, 8.23], "Zr105": [6.09, 3.96, 3.24], "Zr106": [1.28, 5.77, 3.23], "Zr107": [3.61, 1.68, 3.81], "Na108": [2.2, 3.52, 9.95]}}, "gap_in_hse06_ev": 5.35, "gap_in_r2scan_ev": 4.2, "levels": [{"charges": "−1/−2", "above_valence_edge_in_hse06_ev": 2.49, "below_conduction_edge_in_hse06_ev": 2.86, "above_valence_edge_in_r2scan_ev": 1.48, "notes_on_hse06": ["Here the spin changes on the atoms beside the Na, and hardly on the Na itself."]}, {"charges": "−2/−3", "above_valence_edge_in_hse06_ev": 1.78, "below_conduction_edge_in_hse06_ev": 3.57, "above_valence_edge_in_r2scan_ev": 1.11, "notes_on_hse06": ["Here the spin changes on the atoms beside the Na, and hardly on the Na itself."]}, {"charges": "−1/−3", "above_valence_edge_in_hse06_ev": 2.13, "below_conduction_edge_in_hse06_ev": 3.22, "above_valence_edge_in_r2scan_ev": 1.29}], "vertical_levels": [{"from_charge": "−2", "to_charge": "−3", "above_valence_edge_in_hse06_ev": 3.9, "below_conduction_edge_in_hse06_ev": 1.45}], "states_in_hse06": [{"charge": "−1", "unpaired_electrons": 0, "carriers": "on or beside the defect", "lowest_of_the_charges_tried_at_fermi_levels": "below 2.13 eV", "formation_energy_in_r2scan_ev": 9.89, "correction_included_in_hse06_ev": 0.25, "bonds_of_the_added_Na": "O at 2.31, O at 2.31, O at 2.36, O at 2.43, O at 2.49 Å", "new_bonds_between_anions": ["O17–O70 at 1.45 Å"], "other_minima": [{"uncorrected_energy_over_this_in_hse06_ev": 1.27, "unpaired_electrons": 2, "carriers": "some trapped elsewhere in the film"}], "unpaired_electrons_tried_in_either_method": [0, 2], "starts": {"HSE06": 3, "r²SCAN": 26}, "largest_force_ev_per_angstrom": 0.02, "relaxed_positions_of_atoms_that_moved_over_0.15_angstrom": {"O1": [0.72, 4.29, 7.03], "O2": [6.36, 6.21, 2.57], "O3": [8.63, 1.8, 8.0], "O4": [4.52, 8.42, 2.42], "O6": [9.5, 3.84, 9.32], "O7": [6.49, 9.74, 9.78], "O9": [5.88, 8.89, 5.99], "O10": [7.73, 1.61, 10.66], "O13": [4.18, 9.35, 11.42], "O14": [4.69, 1.11, 11.45], "O15": [2.15, 7.79, 10.79], "O16": [0.25, 1.61, 8.99], "O17": [2.75, 2.24, 1.62], "O18": [5.97, 3.91, 1.23], "O19": [2.15, 5.08, 4.98], "O21": [0.24, 0.64, 0.28], "O22": [5.09, 6.6, 7.43], "O25": [3.9, 10.34, 4.29], "O26": [-0.24, 10.38, 6.96], "O27": [2.34, 9.95, 6.37], "O28": [3.64, 4.07, 6.97], "O29": [3.84, 1.84, 5.64], "O30": [8.97, -0.54, 9.63], "O31": [3.42, 0.92, 7.95], "O32": [1.61, 2.09, 4.12], "O35": [5.21, 5.8, 4.89], "O37": [10.0, 1.78, 2.98], "O38": [7.89, 9.54, 7.47], "O39": [2.63, 6.01, 1.9], "O40": [9.19, 10.31, 1.8], "O42": [6.76, 9.58, 3.7], "O43": [3.08, 6.01, 8.76], "O44": [2.41, 10.77, 10.01], "O45": [7.56, 2.6, 3.12], "O47": [0.78, 5.47, 10.69], "O49": [0.8, 9.05, 9.06], "O51": [1.44, 6.88, 7.03], "O52": [6.33, 4.42, 7.99], "O53": [5.42, 1.12, 2.77], "O54": [8.97, 4.86, 6.98], "O57": [10.39, 3.15, 0.33], "O58": [6.0, 0.77, 6.83], "O61": [6.89, 10.4, 1.13], "O62": [7.84, 7.7, 1.05], "O63": [10.39, 8.85, 0.2], "O68": [3.58, 7.7, 5.17], "O70": [2.66, 0.8, 1.81], "O71": [5.67, 1.69, 9.09], "O72": [4.5, 9.34, 8.17], "Zr75": [2.13, 3.21, 5.86], "Zr76": [3.3, 6.13, 6.55], "Zr80": [4.46, 10.49, 6.41], "Zr82": [-0.39, 6.06, 6.47], "Zr83": [7.58, 0.5, 2.89], "Zr84": [0.65, 1.93, 1.85], "Zr87": [8.37, 9.42, 0.11], "Zr89": [9.29, 3.66, 3.54], "Zr90": [4.99, 10.33, 1.55], "Zr91": [6.25, 8.24, 8.17], "Zr94": [5.23, 2.7, 7.12], "Zr95": [6.8, 5.43, 6.14], "Zr96": [2.28, 9.16, 4.55], "Zr100": [4.29, 0.0, 9.74], "Zr101": [10.11, 3.09, 7.43], "Zr102": [1.18, 9.62, 11.19], "Zr104": [1.43, 0.21, 8.05], "Zr105": [6.06, 4.15, 3.31], "Zr107": [3.65, 1.71, 3.57], "Na108": [3.49, 4.28, 12.27]}}, {"charge": "−2", "unpaired_electrons": 1, "carriers": "on or beside the defect", "formation_energy_in_r2scan_ev": 11.36, "correction_included_in_hse06_ev": 0.54, "bonds_of_the_added_Na": "O at 2.24, O at 2.25, O at 2.40, O at 2.47, O at 2.70 Å", "atoms_with_most_spin": [{"atom": "O17", "spin": 0.6, "from_the_added_atom_angstrom": 2.2, "bonds": "Zr at 2.03, Zr at 2.21, Na at 2.24 Å"}, {"atom": "O70", "spin": 0.41, "from_the_added_atom_angstrom": 4.1, "bonds": "Zr at 2.14, Zr at 2.22, Zr at 2.29 Å"}], "other_minima": [{"uncorrected_energy_over_this_in_hse06_ev": 1.08, "unpaired_electrons": 1}], "unpaired_electrons_tried_in_either_method": [1], "starts": {"HSE06": 3, "r²SCAN": 16}, "largest_force_ev_per_angstrom": 0.036, "relaxed_positions_of_atoms_that_moved_over_0.15_angstrom": {"O1": [0.7, 4.27, 7.07], "O2": [6.33, 6.19, 2.57], "O3": [8.51, 1.82, 7.79], "O4": [4.44, 8.43, 2.46], "O6": [9.44, 3.79, 9.33], "O7": [6.47, 9.76, 9.8], "O9": [5.87, 8.89, 6.01], "O10": [7.72, 1.65, 10.62], "O13": [4.13, 9.37, 11.42], "O14": [4.62, 1.14, 11.43], "O15": [2.15, 7.75, 10.78], "O16": [0.15, 1.55, 9.0], "O17": [2.67, 2.71, 1.72], "O19": [2.1, 5.08, 5.0], "O22": [4.96, 6.72, 7.6], "O25": [3.97, 10.37, 4.3], "O26": [-0.27, 10.35, 6.97], "O27": [2.3, 9.99, 6.28], "O28": [3.65, 4.09, 6.94], "O29": [3.82, 1.86, 5.64], "O30": [8.94, -0.49, 9.64], "O31": [3.35, 0.93, 7.95], "O32": [1.61, 2.1, 4.17], "O35": [5.18, 5.89, 5.06], "O37": [10.08, 1.79, 3.0], "O38": [7.87, 9.55, 7.48], "O39": [2.57, 6.0, 1.86], "O43": [3.0, 5.89, 8.82], "O44": [2.36, 10.75, 9.99], "O47": [0.79, 5.41, 10.73], "O49": [0.77, 9.01, 9.05], "O51": [1.43, 6.88, 7.06], "O52": [6.31, 4.48, 7.95], "O53": [5.42, 1.17, 2.76], "O54": [8.96, 4.87, 6.98], "O57": [10.49, 3.13, 0.34], "O58": [5.97, 0.78, 6.81], "O60": [0.3, 4.02, 2.53], "O62": [7.82, 7.69, 1.06], "O63": [10.33, 8.85, 0.18], "O68": [3.54, 7.74, 5.18], "O70": [2.72, 0.62, 1.97], "O71": [5.63, 1.69, 9.07], "O72": [4.48, 9.38, 8.17], "Zr74": [5.4, 7.78, 4.21], "Zr75": [2.11, 3.2, 5.89], "Zr76": [3.31, 6.15, 6.56], "Zr79": [9.85, 9.02, 7.99], "Zr80": [4.43, 10.53, 6.39], "Zr82": [-0.36, 6.04, 6.46], "Zr84": [0.81, 1.89, 1.88], "Zr87": [8.27, 9.43, 0.11], "Zr90": [4.81, 10.39, 1.57], "Zr91": [6.22, 8.26, 8.19], "Zr94": [5.25, 2.72, 7.07], "Zr95": [6.86, 5.42, 6.09], "Zr96": [2.31, 9.22, 4.44], "Zr100": [4.25, 0.02, 9.73], "Zr101": [10.06, 3.06, 7.45], "Zr102": [1.15, 9.58, 11.17], "Zr104": [1.39, 0.18, 8.03], "Zr107": [3.62, 1.8, 3.5], "Na108": [2.84, 4.36, 11.65]}}, {"charge": "−3", "unpaired_electrons": 0, "lowest_of_the_charges_tried_at_fermi_levels": "above 2.13 eV", "formation_energy_in_r2scan_ev": 12.47, "correction_included_in_hse06_ev": 1.13, "bonds_of_the_added_Na": "O at 2.17, O at 2.29, O at 2.39, O at 2.48, O at 2.50, O at 2.73 Å", "unpaired_electrons_tried_in_either_method": [0], "starts": {"HSE06": 2, "r²SCAN": 11}, "largest_force_ev_per_angstrom": 0.019, "relaxed_positions_of_atoms_that_moved_over_0.15_angstrom": {"O1": [0.71, 4.27, 7.06], "O2": [6.35, 6.14, 2.53], "O3": [8.55, 1.8, 7.9], "O4": [4.35, 8.37, 2.51], "O5": [4.24, 3.74, 3.41], "O6": [9.47, 3.77, 9.31], "O7": [6.59, 9.7, 9.87], "O8": [1.23, 7.73, 3.78], "O10": [7.71, 1.62, 10.63], "O13": [4.21, 9.33, 11.48], "O14": [4.6, 1.1, 11.52], "O15": [2.17, 7.79, 10.71], "O16": [0.22, 1.54, 8.97], "O17": [2.56, 2.51, 1.69], "O19": [2.13, 5.08, 4.99], "O21": [0.31, 0.62, 0.29], "O22": [5.02, 6.66, 7.57], "O25": [4.42, 9.97, 4.5], "O26": [-0.22, 10.35, 6.94], "O27": [2.34, 10.18, 6.05], "O28": [3.66, 4.08, 6.94], "O29": [3.84, 1.87, 5.55], "O30": [9.04, -0.41, 9.64], "O31": [3.37, 0.92, 7.93], "O32": [1.57, 2.12, 4.17], "O35": [5.14, 5.94, 5.06], "O37": [10.04, 1.8, 3.02], "O38": [7.92, 9.54, 7.52], "O39": [2.54, 6.0, 1.85], "O40": [9.18, 10.33, 1.78], "O42": [6.82, 9.55, 3.72], "O43": [3.03, 5.9, 8.79], "O44": [2.38, 10.72, 9.98], "O47": [0.74, 5.46, 10.71], "O49": [0.82, 9.02, 9.0], "O51": [1.42, 6.85, 7.07], "O52": [6.31, 4.42, 7.94], "O53": [5.43, 1.17, 2.82], "O54": [8.97, 4.84, 6.99], "O57": [10.38, 3.14, 0.31], "O58": [6.0, 0.79, 6.81], "O60": [0.26, 4.05, 2.52], "O61": [6.85, 10.44, 1.18], "O62": [7.79, 7.7, 1.05], "O68": [3.47, 7.77, 5.23], "O69": [1.76, 8.88, 1.46], "O70": [2.92, 0.09, 2.55], "O71": [5.6, 1.6, 9.12], "O72": [4.53, 9.36, 8.26], "Zr74": [5.35, 7.94, 4.33], "Zr75": [2.13, 3.2, 5.88], "Zr76": [3.31, 6.18, 6.52], "Zr80": [4.46, 10.45, 6.44], "Zr82": [-0.38, 6.03, 6.49], "Zr83": [7.57, 0.5, 2.9], "Zr84": [0.73, 1.99, 1.82], "Zr85": [8.19, 5.4, 8.98], "Zr87": [8.26, 9.45, 0.11], "Zr89": [9.34, 3.66, 3.56], "Zr90": [4.87, 10.32, 1.68], "Zr94": [5.24, 2.7, 7.02], "Zr95": [6.79, 5.46, 6.1], "Zr96": [2.49, 9.35, 4.11], "Zr100": [4.23, 0.0, 9.81], "Zr101": [10.09, 3.05, 7.42], "Zr102": [1.08, 9.58, 11.11], "Zr104": [1.44, 0.18, 7.96], "Zr105": [6.13, 4.11, 3.23], "Zr107": [3.6, 1.87, 3.4], "Na108": [3.44, 4.28, 12.28]}}]}